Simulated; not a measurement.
{"title": "Si₂H₆(g) → Si₂H₅* + H*, at two bonded surface atoms (bare Ge and bare Ge) on otherwise H-covered Ge(110)", "sort": "dissociative adsorption", "process": "epitaxy on Ge from the vapour, or its doping, pretreatment or contamination", "equation": "Si₂H₆(g) → Si₂H₅* + H*", "surface": "H-covered Ge(110): unreconstructed. Each dangling bond bears H, except at the reacting site. The site is two bonded surface atoms (Ge and Ge), which are bare. What it costs to uncover a site isn't counted. In the equation, * marks a group on the surface.", "molecules": ["disilane"], "series": [{"series": "dissociative adsorption, as the crystal changes (reaction: Si₂H₆(g) → Si₂H₅* + H*; face: (110); cover of the other sites: H; site: two bonded surface atoms)", "what_changes": "the crystal", "here": "Ge, at two bonded surface atoms (bare Ge and bare Ge)"}, {"series": "dissociative adsorption, as the reaction changes (crystal: Ge; face: (110); cover of the other sites: H; at two bonded surface atoms (bare Ge and bare Ge))", "what_changes": "the reaction", "here": "Si₂H₆(g) → Si₂H₅* + H*"}, {"series": "dissociative adsorption, as the face changes (reaction: Si₂H₆(g) → Si₂H₅* + H*; crystal: Ge; cover of the other sites: H)", "what_changes": "the face", "here": "(110), at two bonded surface atoms (bare Ge and bare Ge)"}], "method": {"slab": "The slab has 5 atomic layers, and was built at the bulk's r²SCAN+rVV10 lattice constants. Its lowest layer is held, as is the underside's ending of H. The top's reconstruction and cover were chosen, and weren't tested against others. For this record DFT relaxed all but the 24 held atoms of the slab's 82 (Ge₆₀H₂₂), in a periodic cell of 12.00 by 11.31 Å at 90° (1.36 nm²) that is 27.5 Å high.", "dft": "Plane-wave PAW DFT in our DFT code, with a cutoff of 510 eV (around which the plane waves fade out), a 2×2 mesh of k-points shifted from Γ by 0.5 and 0.5 of a step, Gaussian smearing of 0.02 eV and a dipole correction. Each gas is one molecule in a box, at the same cutoff. Structures were converged on r²SCAN+rVV10's own forces, to 0.03 eV/Å unless a doubt says otherwise, by our optimiser, in which a learned potential only chooses the next point. Each energy is then a single point with a search for lower electronic states, magnetic ones included. The values in HSE06-D3(BJ), rev-vdW-DF2 and RPBE are such single points on r²SCAN+rVV10's structures, and not those methods' own minima or saddles. RPBE has no dispersion term, so can put a state that dispersion binds, as it does a large adsorbed molecule, far too high.", "search": "Paths were searched with the potential PET-MAD (PET-MAD-S 1.6, learned from r²SCAN without spin), with D3(BJ) added. From 2 choices of reacting atoms it relaxed 112 poses with the bonds half made, tried to climb from 18 of them to saddles, and drove the bonds from 10 other starts, and found 9 paths, repeats included. 6 of the lowest paths were then tried in DFT. The record gives one that runs downhill from the gas if there is one, and otherwise the lowest, preferring those without side reactions. Each saddle has a negative curvature in DFT, and was followed down on both sides. A lower path, or another reaction altogether, may exist. Any barrier between the gas and the path's start wasn't searched for in DFT.", "clusters": "A value “on a cluster” is the slab's in HSE06-D3(BJ), plus the named method's less HSE06-D3(BJ)'s on H18Ge6Si2, which is cut from each structure around the reacting atoms, with H on its 10 cut bonds. A gas is its own cluster. Those runs are our DFT code's, all-electron and scalar-relativistic, with the functionals in x2c-TZVPPall with added diffuse functions, and with no counterpoise correction. CCSD(T) is on restricted Hartree–Fock orbitals, with a frozen core and frozen natural orbitals, in x2c-TZVPPall, and MP2 adds the step to x2c-QZVPPall with diffuse functions, without extrapolating. Whatever the cluster leaves out, such as most of a molecule's binding by dispersion, stays the hybrid's. As a test of the cut, the change from r²SCAN+rVV10 to HSE06-D3(BJ) in the barrier differs by 0.04 eV between cluster and slab, or 5% of that value.", "zero_point_terms": "They are harmonic, from the vibrations of 16 atoms at and around the reacting bonds, with all the others held. Each is for r²SCAN+rVV10's own states, and needn't suit a method whose value is between others.", "warnings": "The optimiser's points go through the program's interface for dynamics, which can warn of a trajectory's energy whenever the search jumps to an unrelated structure. A real change of electronic state at a given structure shows against its single point, and is then listed as a doubt."}, "known_errors": ["This sort of step missed our check against measurements. Against 3 measured activation energies of hydrides' and HCl's sticking on Si(001) and Ge(001), with zero-point terms added and the lowest of our mechanisms for each, r²SCAN+rVV10 was off by 0.33 eV on average (98% of their mean size), and too low in each. On the same structures the error was 0.26 eV (77%) in HSE06-D3(BJ), 0.21 eV (62%) in rev-vdW-DF2, 0.19 eV (57%) in RPBE. An apparent activation energy of sticking is only a rough measure of the saddle's energy from the gas.", "In 94 random steps of this kind, a second search with two to four times the tries found a path more than 0.1 eV lower, or one with no barrier, in 6, where barriers averaged 1.0 eV. Six slower ones hadn't ended, and neither search can find a mechanism that wasn't among its routes.", "On our structures, mostly of non-metals, VASP's single points repeated 133 of r²SCAN+rVV10's barriers to 0.008 eV on average (1% of their mean size), and 159 reaction energies to 0.012 eV (1%). A finer k-mesh moved such values by under 0.01 eV on average (under 1%), and by 0.17 eV at most.", "Energies are electronic ones, extrapolated to no smearing, with no zero-point, thermal or entropy terms and no spin–orbit coupling. They hold for this slab and coverage, and the slab's size wasn't varied for this case."], "reacting_bonds": {"site_and_mechanism": "Si₂H₅ goes to a surface Ge atom and H to the other", "bonds_to_form": ["Si84–Ge4", "H85–Ge8"], "bonds_to_break": ["Si84–H85"]}, "outcome": "One saddle was found on the path.", "values": [{"quantity": "barrier", "definition": "The energy of the saddle less that of the adsorbed complex. The path itself starts 0.09 eV above the latter, and no barrier between those two was calculated.", "eV": {"r²SCAN+rVV10": 0.68, "CCSD(T) on a cluster": 0.83, "HSE06-D3(BJ)": 0.73, "rev-vdW-DF2": 0.83, "RPBE": 0.78, "ωB97M-V on a cluster": 0.88}, "agreement": "The slab's 3 methods with dispersion span 0.15 eV, or 22% of r²SCAN+rVV10's value.", "zero_point_term_to_add_eV": {"r²SCAN+rVV10": -0.03}}, {"quantity": "saddle's energy from the gas", "definition": "The energy of the saddle less that of the reactants apart. It's negative where the saddle lies below the gas's level.", "eV": {"r²SCAN+rVV10": 0.25, "CCSD(T) on a cluster": 0.31, "HSE06-D3(BJ)": 0.12, "rev-vdW-DF2": 0.44, "RPBE": 1.02, "ωB97M-V on a cluster": 0.33}, "agreement": "The slab's 3 methods with dispersion agree on the sign, and span 0.32 eV, or 128% of r²SCAN+rVV10's value. RPBE, without dispersion, has the same sign as r²SCAN+rVV10.", "zero_point_term_to_add_eV": {"r²SCAN+rVV10": -0.01}}, {"quantity": "reverse barrier", "definition": "The energy of the saddle less that of the path's end.", "eV": {"r²SCAN+rVV10": 1.94, "CCSD(T) on a cluster": 2.14, "HSE06-D3(BJ)": 1.99, "rev-vdW-DF2": 1.72, "RPBE": 1.69, "ωB97M-V on a cluster": 2.13}, "agreement": "The slab's 3 methods with dispersion span 0.27 eV, or 14% of r²SCAN+rVV10's value.", "zero_point_term_to_add_eV": {"r²SCAN+rVV10": -0.05}}, {"quantity": "largest rise", "definition": "Each method's own largest rise from one state to a later one, between the reactants and the products, among the states that it calculated. In r²SCAN+rVV10 it's from the adsorbed complex to the saddle.", "eV": {"r²SCAN+rVV10": 0.68, "CCSD(T) on a cluster": 0.83, "HSE06-D3(BJ)": 0.73, "rev-vdW-DF2": 0.83, "RPBE": 1.02, "ωB97M-V on a cluster": 0.88}, "agreement": "The slab's 3 methods with dispersion span 0.15 eV, or 22% of r²SCAN+rVV10's value.", "zero_point_term_to_add_eV": {"r²SCAN+rVV10": -0.03}}, {"quantity": "adsorption energy", "definition": "The energy of the adsorbed complex less that of the reactants apart. It's negative where the gas binds, before it reacts. Only places near the reacting sites were searched.", "eV": {"r²SCAN+rVV10": -0.44, "CCSD(T) on a cluster": -0.51, "HSE06-D3(BJ)": -0.62, "rev-vdW-DF2": -0.38, "RPBE": 0.24, "ωB97M-V on a cluster": -0.55}, "agreement": "The slab's 3 methods with dispersion agree on the sign, and span 0.24 eV, or 55% of r²SCAN+rVV10's value. RPBE, without dispersion, has the opposite sign to r²SCAN+rVV10.", "zero_point_term_to_add_eV": {"r²SCAN+rVV10": 0.02}}, {"quantity": "reaction energy", "definition": "The energy of the path's end less that of the reactants apart. It's negative where the step releases energy. The product is the minimum in which this path ends, and may not be the lowest.", "eV": {"r²SCAN+rVV10": -1.69, "CCSD(T) on a cluster": -1.82, "HSE06-D3(BJ)": -1.87, "rev-vdW-DF2": -1.27, "RPBE": -0.67, "ωB97M-V on a cluster": -1.8}, "agreement": "The slab's 3 methods with dispersion agree on the sign, and span 0.60 eV, or 36% of r²SCAN+rVV10's value. RPBE, without dispersion, has the same sign as r²SCAN+rVV10.", "zero_point_term_to_add_eV": {"r²SCAN+rVV10": 0.05}}, {"quantity": "reaction energy to the lowest product found", "definition": "The same equation's energy, to the lowest product of a separate search over sites and conformers, which a learned potential proposed and DFT relaxed. No path to that product was calculated. This case's series take this value. Its route or site, before it relaxed: Si₂H₅ goes to a surface Ge atom and H to the other. In it Ge4 is bonded to H85, Ge16, Ge7 and Ge8; Ge8 is bonded to Si84, Ge4, Ge5 and Ge20; Si84 is bonded to H87, H86, Si83 and Ge8; H85 is bonded to Ge4.", "eV": {"r²SCAN+rVV10": -1.77, "HSE06-D3(BJ)": -1.96, "rev-vdW-DF2": -1.36, "RPBE": -0.78}, "agreement": "The slab's 3 methods with dispersion agree on the sign, and span 0.60 eV, or 34% of r²SCAN+rVV10's value. RPBE, without dispersion, has the same sign as r²SCAN+rVV10."}], "rate_constants": {"about": "log₁₀ of rates in s⁻¹ over one saddle at one site, by harmonic transition-state theory. Each takes its method's energies, and r²SCAN+rVV10's quantum vibrations of the atoms that the zero-point terms cover, with those under 50 cm⁻¹ raised to that. The spread is that of the methods with dispersion. It isn't the whole error, since tunnelling, other paths, anharmonic motion and the other atoms' entropy are left out. None is given where a barrier is too low for the theory, or from a molecule that the method binds by under 3kT. They haven't been checked against measurements, and aren't rates of growth or etching.", "tables": [{"of": "From the gas over the saddle. It's for a free site and an ideal gas at 1 Torr, and holds while adsorbed molecules mostly desorb again. None is given where they would mostly fill the site.", "rates": [{"celsius": 300, "log10_per_second": {"r²SCAN+rVV10": -0.9, "CCSD(T) on a cluster": -1.5, "HSE06-D3(BJ)": 0.2, "rev-vdW-DF2": -2.7, "RPBE": -7.7, "ωB97M-V on a cluster": -1.7}, "spread_in_decades": 2.9}, {"celsius": 400, "log10_per_second": {"r²SCAN+rVV10": -0.5, "CCSD(T) on a cluster": -1.0, "HSE06-D3(BJ)": 0.5, "rev-vdW-DF2": -2.0, "RPBE": -6.3, "ωB97M-V on a cluster": -1.2}, "spread_in_decades": 2.5}, {"celsius": 500, "log10_per_second": {"r²SCAN+rVV10": -0.2, "CCSD(T) on a cluster": -0.6, "HSE06-D3(BJ)": 0.7, "rev-vdW-DF2": -1.5, "RPBE": -5.2, "ωB97M-V on a cluster": -0.8}, "spread_in_decades": 2.2}]}, {"of": "From the adsorbed complex over the saddle. The molecule can desorb instead, so this doesn't rank gases by how readily they react.", "rates": [{"celsius": 300, "log10_per_second": {"r²SCAN+rVV10": 6.2, "CCSD(T) on a cluster": 5.0, "HSE06-D3(BJ)": 5.8, "rev-vdW-DF2": 5.0, "RPBE": null, "ωB97M-V on a cluster": 4.5}, "spread_in_decades": 1.7}, {"celsius": 400, "log10_per_second": {"r²SCAN+rVV10": 7.1, "CCSD(T) on a cluster": 6.0, "HSE06-D3(BJ)": 6.7, "rev-vdW-DF2": 6.0, "RPBE": null, "ωB97M-V on a cluster": 5.6}, "spread_in_decades": 1.5}, {"celsius": 500, "log10_per_second": {"r²SCAN+rVV10": 7.7, "CCSD(T) on a cluster": 6.8, "HSE06-D3(BJ)": 7.4, "rev-vdW-DF2": 6.8, "RPBE": null, "ωB97M-V on a cluster": 6.4}, "spread_in_decades": 1.3}]}, {"of": "Backwards from the path's end over the saddle.", "rates": [{"celsius": 300, "log10_per_second": {"r²SCAN+rVV10": -3.4, "CCSD(T) on a cluster": -5.1, "HSE06-D3(BJ)": -3.8, "rev-vdW-DF2": -1.4, "RPBE": -1.2, "ωB97M-V on a cluster": -5.1}, "spread_in_decades": 3.7}, {"celsius": 400, "log10_per_second": {"r²SCAN+rVV10": -0.9, "CCSD(T) on a cluster": -2.4, "HSE06-D3(BJ)": -1.2, "rev-vdW-DF2": 0.8, "RPBE": 1.0, "ωB97M-V on a cluster": -2.3}, "spread_in_decades": 3.2}, {"celsius": 500, "log10_per_second": {"r²SCAN+rVV10": 1.0, "CCSD(T) on a cluster": -0.3, "HSE06-D3(BJ)": 0.7, "rev-vdW-DF2": 2.4, "RPBE": 2.6, "ωB97M-V on a cluster": -0.3}, "spread_in_decades": 2.7}]}]}, "states": {"about": "All of these are r²SCAN+rVV10's, unless a key names another method. An atom's number is its place in the cell, and a bonded neighbour is any atom within about 1.3 times the sum of the covalent radii, which at a saddle can be a mere contact. Energies count from the surface before the step, with any arriving gas far away. An imaginary wavenumber is from DFT's curvature along a direction that the optimiser's model gave, so its size is a lower limit. Stiff vibrations are the harmonic ones above 1300 cm⁻¹, of the atoms around the reacting bonds alone. Bader's charges are left out where their basins were doubtful, and on a slab with covalent bonds between like atoms, where their signs can mislead. Löwdin's are on another scale, and are too positive by the electrons that their orbitals miss, as their mean shows. A slab's gap and edges are those of the whole thin slab at its k-points, surface states and underside included, so they aren't the material's own. Those points omit Γ, so they can overstate even the slab's gap, and serve only to compare states. Where a molecule has no bound empty level, its LUMO is a state of its box. The dipole is the whole cell's, and is positive where its positive end is on top.", "in_order": [{"state": "the surface before the step", "is": "a minimum", "stiff_vibrations_per_cm": [2015, 2043], "bonded_neighbours_Å": {"Ge4": "Ge8 2.43, Ge7 2.43, Ge16 2.43", "Ge8": "Ge4 2.43, Ge5 2.50, Ge20 2.57"}, "loewdin_charges_e": {"Ge4": 0.18, "Ge8": -0.08, "mean of all atoms": 0.03}, "gap_eV": {"r²SCAN+rVV10": 0.98, "HSE06-D3(BJ)": 1.33}, "band_edges_from_the_vacuum_eV": {"r²SCAN+rVV10": {"highest_filled": -5.0, "lowest_empty": -4.02}, "HSE06-D3(BJ)": {"highest_filled": -5.14, "lowest_empty": -3.81}}, "dipole_e_Å": -0.06}, {"state": "the arriving gas", "is": "a molecule of Si₂H₆", "lengths_Å": {"Si84–H85": 1.48}, "stiff_vibrations_per_cm": [2209, 2214, 2215, 2216, 2224, 2225], "bonded_neighbours_Å": {"Si84": "H87 1.48, H86 1.48, H85 1.48, Si83 2.34", "H85": "Si84 1.48"}, "loewdin_charges_e": {"Si84": 0.4, "H85": -0.07, "mean of all atoms": 0.05}, "homo_lumo_gap_eV": {"r²SCAN+rVV10": 7.19, "HSE06-D3(BJ)": 7.45}}, {"state": "the adsorbed complex", "is": "a minimum off the path, the lowest that was found with the gas whole, which may lie at another site", "energy_eV": -0.44, "lengths_Å": {"Si84–H85": 1.48, "H86–Ge4": 2.11, "Si84–Ge4": 3.25}, "stiff_vibrations_per_cm": [1953, 2005, 2037, 2206, 2220, 2227, 2233, 2241], "bonded_neighbours_Å": {"Ge4": "Ge16 2.44, Ge7 2.44, Ge8 2.46", "Si84": "H85 1.48, H87 1.48, H86 1.52, Si83 2.34", "H85": "Si84 1.48", "H86": "Si84 1.52"}, "loewdin_charges_e": {"Ge4": 0.2, "Si84": 0.42, "H85": -0.05, "H86": -0.08, "mean of all atoms": 0.03}, "gap_eV": {"r²SCAN+rVV10": 1.25, "HSE06-D3(BJ)": 1.61}, "dipole_e_Å": 0.18}, {"state": "the path's start", "is": "a minimum", "energy_eV": -0.35, "lengths_Å": {"Si84–Ge4": 3.79, "H85–Ge8": 2.04, "Si84–H85": 1.53}}, {"state": "the saddle", "is": "a saddle", "energy_eV": 0.25, "lengths_Å": {"Si84–Ge4": 2.84, "H85–Ge8": 1.65, "Si84–H85": 1.79}, "angles_deg": {"H85–Si84–Ge4": 78, "Si84–H85–Ge8": 113}, "imaginary_wavenumber_per_cm": 218, "stiff_vibrations_per_cm": [1648, 2022, 2028, 2120, 2169, 2218, 2223, 2233], "bonded_neighbours_Å": {"Ge4": "Ge8 2.45, Ge7 2.47, Ge16 2.49, Si84 2.84", "Ge8": "H85 1.65, Ge20 2.44, Ge5 2.45, Ge4 2.45, Si84 2.88", "Si84": "H86 1.48, H87 1.50, H85 1.79, Si83 2.34, Ge4 2.84, Ge8 2.88", "H85": "Ge8 1.65, Si84 1.79"}, "loewdin_charges_e": {"Ge4": -0.18, "Ge8": 0.13, "Si84": 0.46, "H85": -0.04, "mean of all atoms": 0.03}, "gap_eV": {"r²SCAN+rVV10": 1.25, "HSE06-D3(BJ)": 1.61}, "dipole_e_Å": 0.09}, {"state": "the path's end", "is": "a minimum", "energy_eV": -1.69, "lengths_Å": {"Si84–Ge4": 2.4, "H85–Ge8": 1.54, "Si84–H85": 3.68}, "stiff_vibrations_per_cm": [2033, 2039, 2047, 2163, 2181, 2194, 2213, 2225], "bonded_neighbours_Å": {"Ge4": "Si84 2.40, Ge7 2.44, Ge8 2.45, Ge16 2.45", "Ge8": "H85 1.54, Ge20 2.43, Ge5 2.44, Ge4 2.45", "Si84": "H87 1.49, H86 1.49, Si83 2.34, Ge4 2.40", "H85": "Ge8 1.54"}, "loewdin_charges_e": {"Ge4": -0.01, "Ge8": 0.09, "Si84": 0.25, "H85": -0.03, "mean of all atoms": 0.03}, "gap_eV": {"r²SCAN+rVV10": 2.1, "HSE06-D3(BJ)": 2.46}, "dipole_e_Å": -0.03}]}, "structures": {"about": "Positions in Å of the reacting groups and the atoms that hold them, with the vacuum along +z. The slab is periodic in its plane, so two bonded atoms may be printed a cell apart. The minima and saddles are r²SCAN+rVV10's.", "the path's start": "Ge4 1.91 3.95 15.64; Ge5 6.00 4.23 15.13; Ge7 0.07 5.58 15.19; Ge8 3.82 5.32 14.90; Ge16 2.03 2.91 13.33; Ge20 3.98 7.09 13.21; Si83 3.72 4.52 19.01; Si84 3.50 6.57 17.87; H85 4.21 6.51 16.52; H86 2.09 6.90 17.58; H87 4.15 7.70 18.58; H88 4.42 3.52 18.18; H89 4.51 4.77 20.24; H90 2.38 4.03 19.39", "the saddle": "Ge4 1.96 4.07 15.47; Ge5 6.00 4.25 15.16; Ge7 0.06 5.62 15.18; Ge8 3.90 5.49 14.94; Ge16 1.99 2.82 13.32; Ge20 4.01 7.16 13.17; Si83 3.03 3.19 18.76; Si84 3.19 5.28 17.73; H85 3.84 6.28 16.39; H86 2.00 6.15 17.90; H87 4.37 5.96 18.37; H88 3.94 2.24 18.08; H89 3.42 3.27 20.20; H90 1.63 2.72 18.63", "the path's end": "Ge4 2.00 4.22 15.26; Ge5 6.00 4.27 15.18; Ge7 0.01 5.63 15.20; Ge8 3.99 5.65 15.17; Ge16 2.00 2.81 13.26; Ge20 4.00 7.09 13.21; Si83 1.31 1.65 18.63; Si84 2.31 3.45 17.51; H85 4.00 6.54 16.43; H86 1.93 4.66 18.29; H87 3.78 3.28 17.68; H88 1.72 0.33 18.09; H89 1.81 1.75 20.03; H90 -0.17 1.74 18.65"}, "run_times": ["relaxations with the learned potential PET-MAD and D3(BJ) (82 atoms): 18 s on 8 vCPUs (Intel Xeon).", "search for the step's paths with the learned potential PET-MAD and D3(BJ) (90 atoms): 834 s on 16 vCPUs (Intel Xeon).", "r²SCAN+rVV10 relaxation in our DFT code, with the learned potential PET-MAD choosing the steps, 7 runs (82 to 90 atoms): 69 to 207 s each on 16 vCPUs (AMD EPYC, Intel Xeon).", "r²SCAN+rVV10 single point in our DFT code, with a search for lower electronic states, 10 runs (82 to 90 atoms): 118 to 250 s each on 16 vCPUs (AMD EPYC, AMD EPYC 9755).", "r²SCAN+rVV10 relaxation of a molecule in our DFT code, with the learned potential PET-MAD choosing the steps (8 atoms): 16 s on 8 vCPUs (AMD EPYC).", "r²SCAN+rVV10 single point of a molecule in our DFT code, with a search for lower electronic states (8 atoms): 25 s on 8 vCPUs (AMD EPYC).", "r²SCAN+rVV10 search for saddles and their ends in our DFT code, with the learned potential PET-MAD choosing the steps (90 atoms): 1,880 s on 16 vCPUs (AMD EPYC).", "search for the lowest product with the learned potential PET-MAD and D3(BJ) (90 atoms): 391 s on 16 vCPUs (AMD EPYC).", "rev-vdW-DF2 single point in our DFT code, with a search for lower electronic states, 2 runs (82 to 90 atoms): 85 to 182 s each on 16 vCPUs (AMD EPYC).", "RPBE single point in our DFT code, with a search for lower electronic states, 2 runs (82 to 90 atoms): 160 s each on 16 vCPUs (AMD EPYC 9755, Intel Xeon).", "HSE06-D3(BJ) single point in our DFT code, with a search for lower electronic states (90 atoms): 1,996 s on 16 vCPUs (Intel Xeon Platinum 8259CL).", "ωB97M-V single point in our DFT code, with a search for lower electronic states (90 atoms): 2,557 s on 16 vCPUs (AMD EPYC).", "rev-vdW-DF2 single point of a molecule in our DFT code, with a search for lower electronic states (8 atoms): 11 s on 8 vCPUs (AMD EPYC).", "RPBE single point of a molecule in our DFT code, with a search for lower electronic states (8 atoms): 6 s on 8 vCPUs (AMD EPYC).", "HSE06-D3(BJ) single point of a molecule in our DFT code, with a search for lower electronic states (8 atoms): 13 s on 8 vCPUs (AMD EPYC).", "HSE06-D3(BJ) single point in our DFT code, with a search for lower electronic states (82 atoms): 23 s on one H200.", "rev-vdW-DF2 single points on 3 structures in our DFT code, with a search for lower electronic states (90 atoms): 375 s on 16 vCPUs (AMD EPYC).", "RPBE single points on 3 structures in our DFT code, with a search for lower electronic states (90 atoms): 355 s on 16 vCPUs (AMD EPYC).", "HSE06-D3(BJ) single points on 3 structures in our DFT code, with a search for lower electronic states (90 atoms): 70 s on one H100.", "r²SCAN+rVV10 force constants by finite differences in our DFT code, 4 runs (82 to 90 atoms): 974 to 2,029 s each on 16 vCPUs (AMD EPYC).", "r²SCAN+rVV10 force constants by finite differences in our DFT code (8 atoms): 80 s on 8 vCPUs (AMD EPYC).", "single points of a molecule or a capped cluster in HSE06-D3(BJ), ωB97M-V, r²SCAN+rVV10, in a triple-zeta basis, in our DFT code, 5 runs (8 to 26 atoms): 5 to 65 s each on 8 vCPUs (AMD EPYC).", "CCSD(T) of a molecule or a capped cluster in a triple-zeta basis, with MP2 in a quadruple-zeta one, in our DFT code, 4 runs (18 to 26 atoms): 76 to 282 s each on 32 vCPUs (AMD EPYC).", "CCSD(T) of a molecule or a capped cluster in a triple-zeta basis, with MP2 in a quadruple-zeta one, in our DFT code (8 atoms): 6 s on 8 vCPUs (AMD EPYC)."]}